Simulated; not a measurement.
{"formula": "CoUSe3", "space_group": "Pnma", "property": "Bader charges", "method": {"name": "r²SCAN, with Bader's analysis of the density", "program": "our DFT code", "known_error": "In our tests on over 100 crystals, our DFT code's and VASP's mean charges of an element differed by 0.01 e in the median, and by about 0.3 e at most, in perchlorates, where our DFT code's match a calculation with all the electrons."}, "notes": ["Sites are numbered by element in the order of the structure's list, and are given only where an element's atoms differ by 0.05 e or more.", "A Bader charge is not an oxidation state: in a salt it's usually smaller, and in an alloy it also counts how the atoms share the space.", "Our own script averages the atoms' charges, and gives any maximum of the density on a bond between two like atoms of a non-metal or metalloid to those atoms.", "Electrons between the atoms, as in an electride, count as an atom's unless the density has a maximum there.", "The values leave out spin–orbit coupling.", "The remaining notes are on the crystal's structure and ground state.", "A partly filled 5f shell has several states in r²SCAN, and a calculation can end in one that is up to 0.1 eV per atom above the lowest, with another gap and another ranking of the magnetic orders.", "The ground state's moments on uranium are the spins alone, without the orbital moments that spin–orbit coupling brings. The real moments on uranium, and their order, may be quite different, or they may vanish.", "r²SCAN puts the filled 5f levels of uranium too high and the empty ones too low, which can close a gap, and then makes its magnetic order unreliable.", "Without a U, r²SCAN can turn an insulating sulfide or selenide with moments into a metal, as r²SCAN did GaV₄S₈ in our tests, though most such metals had no gap in HSE06 either.", "r²SCAN can give a metal moments that are too large, or that the real one lacks, and can choose the wrong order."], "caution": "The crystal's structure or ground state is in some doubt; see the notes after the results.", "structure": {"cell": {"a": 7.344, "b": 9.082, "c": 6.266}, "sites": [["Co", "4a", 0, 0, 0], ["U", "4c", 0.1279, 0.25, 0.4346], ["Se", "4c", 0.4701, 0.25, 0.6378], ["Se", "8d", 0.1719, 0.5522, 0.6672]], "relaxed_in": "r²SCAN", "starting_structure": "a calculated one from the Materials Project"}, "values": {"mean_charges_e": {"Co": 0.6, "U": 1.97, "Se": -0.86}, "charges_of_unlike_sites_e": {"Se1": -0.82, "Se2": -0.88}, "mean_basin_volumes_Å3": {"Co": 11.6, "U": 19.5, "Se": 24.5}}, "ground_state": {"method": "r²SCAN", "program": "our DFT code", "energy_above_hull_meV_per_atom": 27, "magnetic_order": "ferromagnetic"}, "notes_on_the_results": {"notes": ["The remaining notes are on the crystal's structure and ground state.", "Learned potentials relaxed some other structures of this formula and put them higher, and DFT didn't calculate them, so one may still be lower."]}, "run_times": {"this_property": ["Our DFT code, r²SCAN single point with Bader charges (20 atoms, 240 k-points, spin-polarised): 2.5 min on 16 vCPUs (AMD EPYC)."]}}